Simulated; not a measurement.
{"formula": "Ni6CuSb", "space_group": "P-6m2", "property": "magnetocrystalline anisotropy and orbital moments", "method": {"name": "r²SCAN with spin–orbit coupling, in the projected form, by second variation, summed by tetrahedra, without the spins' canting", "program": "dft", "known_error": "On 20 ferromagnetic metals in our tests, given their measured structures and orders, it had the measured easy direction for 16 and the anisotropy constant within a factor of two for 10, but another order can reverse its sign. r²SCAN has no unique form for spins that can tilt. On 60 random magnets with small cells, in the DFT code but with smearing, older PAW data and coarser k-meshes, the spin–orbit part in its multicollinear form, which we trust less, differed from the projected form's by a median of 21%, and had the other sign for 6."}, "notes": ["The anisotropy is for 0 K, and includes the dipolar energy. We haven't tested the orbital moments against measurements."], "caution": "The crystal's structure or ground state is in some doubt; see the notes after the results.", "structure": {"cell": {"a": 5.125, "c": 4.107}, "sites": [["Ni", "3j", 0.5082, 0.4918, 0], ["Ni", "3k", 0.8332, 0.1668, 0.5], ["Cu", "1a", 0, 0, 0], ["Sb", "1d", "1/3", "2/3", 0.5]], "relaxed_in": "r²SCAN", "starting_structure": "a calculated one from the Alexandria database"}, "values": {"anisotropy_constant_MJ_per_m3": 0.28, "anisotropy_energy_meV_per_magnetic_atom": 0.027, "easy_axis": "[210]", "hard_axis": "c", "direction_is_clear_of_the_k_point_error": true, "orbital_moments_μB": {"spins along [210]": {"Ni1": 0.036, "Ni2": 0.028}, "spins along b": {"Ni1": 0.035, "Ni2": 0.025}}}, "ground_state": {"method": "r²SCAN", "program": "dft", "energy_above_hull_meV_per_atom": 64, "magnetic_order": "antiferromagnetic", "kind_of_order_is_decided_in_this_method": false}, "notes_on_the_results": {"notes": ["In the calculated order, spins are parallel out to 2.51 Å, and opposed in 1/3 of the Ni2–Ni2 pairs at 2.56 Å and in 2/3 of the Ni1–Ni1 pairs at 2.69 Å. An element's sites are numbered as they come in the structure. The real crystal's pattern can be another.", "Spin–orbit coupling is added to the collinear state by second variation. In r²SCAN the spin moments within atomic spheres are Ni1 ±0.45 and ±0.40; Ni2 ±0.41 and ±0.32 μB.", "The easiest direction is [210]. Spins along b cost 0.0270 meV per magnetic atom more, and along c, the hardest, 0.0487. The barrier between the first two is K = 0.278 MJ/m³, to within about 0.027 from the k-points and how they are summed. The order has less symmetry than the crystal, and this is for the domain whose spins are reversed by the shortest step along [110] and kept by that along b.", "In meV per magnetic atom, the energy along b less that along [210] is made of +0.0350 from spin–orbit coupling in second variation with smearing, −0.0053 from removing the smearing and −0.0027 from the dipolar fields between the atoms (without a sample's shape). Half the change in each element's spin–orbit energy is Ni +0.0395, Cu −0.0035, Sb −0.0006. That splits what two elements cause together equally between them, and would add up to the first part if second order were exact.", "Orbital moments are means over a site's atoms, projected on orthogonalised (Löwdin) atomic orbitals, in second variation, and positive where parallel to the atom's spin.", "The dipolar part is summed over the spin density of the run without spin–orbit coupling. It leaves out each atom's field on itself, taking an atom to be all the points that lie nearest to it. With touching spheres as the atoms, it would be −0.0026 meV per magnetic atom, in place of −0.0027.", "In its projected form, r²SCAN sees the spin density only along the direction that is being tested, so a tilt of the spins away from that direction has no exchange field. Symmetry lets the spins cant when they lie along some of these directions. The projected form leaves out the energy of that canting, which can exceed the whole anisotropy, and reverse its sign.", "The finest k-mesh has 1,728 points. The directions' energies are summed on it by tetrahedra, which have no smearing but converge more slowly with the k-mesh. The density, the spin and orbital moments and the elements' shares have a Gaussian smearing of 0.1 eV. The PAW data and the cutoff, of 528 eV, are the defaults of the DFT code.", "The remaining notes are on the crystal's structure and ground state.", "The magnetic order is undecided, since the lowest states are too close to rank with confidence. DFT often gives a metal weak moments that the real one lacks, so this one's may not be real.", "In its magnetic order, a distortion strains the crystal by up to 0.3% and shifts atoms by up to 0.01 Å, which is averaged out in the structure that is given."]}, "run_times": {"this_property": ["r²SCAN single point (16 atoms, 216 k-points, spin-polarised): 30 s on 8 vCPUs (Intel Xeon).", "NumPy and SciPy, dipolar sum over the spin density: 4 s on 8 vCPUs (Intel Xeon).", "r²SCAN single point with force-theorem magnetic anisotropy, continued from the converged state (16 atoms, 216 k-points, 1,728-point k-mesh for the non-self-consistent bands, spin-polarised): 9.6 min on 8 vCPUs (Intel Xeon).", "Together these used 82 vCPU-minutes."]}}